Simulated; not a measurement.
{"material": "amorphous Sc₀.₇Sn₀.₃O₁.₄₁N₀.₁₆ on 4H-SiC", "family": "amorphous insulators on GaN and silicon carbide", "design": {"channel": "4H-SiC", "host": "Sc", "guest": "Sn", "share": 0.3, "nitrogen": 0.1}, "what": "one periodic stack of amorphous Sc₀.₇Sn₀.₃O₁.₄₁N₀.₁₆ and 4H-SiC(0001), with two interfaces", "formula": "Sc28Sn12C120H24N8O66Si120", "method": "Quenched from the melt with the learned potential PET-MAD, and partly relaxed in r²SCAN with the channel's inner planes held. The barriers use this stack's line-up, HSE06 edges for the channel, and dielectric-dependent PBE0 edges for the vibrating glass. The channel is two mirrored halves, whose backs are capped with hydrogen and face each other across a gap.", "check_against_measurements": {"summary": "Barriers for holes were compared with 18 photoemission values from three groups, mostly of simple oxides on GaN. A change of insulator within one group's values was 0.63 eV off, against 1.03 eV for predicting no change, but among the metal oxides alone it was hardly better than predicting no change. Barriers for electrons failed the same check (1.6 eV off, no better than no change), and oxynitrides, the interface's own dipole and the other properties are unchecked.", "properties": {"barrier for holes": {"bar": "missed, with an error in a change of 0.63 eV, where 0.5 was allowed and predicting no change gives 1.03", "least_change_taken_as_resolved": "0.65 eV"}}, "failed": {"barrier for electrons": "an error in a change of 1.63 eV, against a bar of 0.50 and 1.60 for predicting no change"}}, "known_limit": "Against 12 measured cases on GaN and SiC, ten of this method's conduction edges were within about 0.8 eV, as often high as low. MgO's was about 3 eV too low, and that of an oxide of Al and Ti 1.5 eV too high. So a change in the barrier for electrons between insulators was no better than predicting none.", "caveats": ["By our own rule, a cell is partly crystallised if its cations' strongest Bragg peak is over half a perfect crystal's. Glassy ones have 0.15 to 0.4 of it, and some lie between.", "The hybrid's gaps of these glasses can miss those of real films by about 2 eV either way. Silica's is 9.9 eV against a measured 8.9 (Afanas'ev and Stesmans, 2000), and MgO's barriers on GaN are 2.3 eV for holes and 0.1 for electrons, against a measured 1.2 and 2.8 (Supardan and colleagues, 2019)."], "quench_ps": 13.8, "partly_crystallised": false, "strongest_bragg_peak_of_the_cations": 0.251, "barriers_ev": {"electrons": null, "holes": null}, "r2scan_gap_at_one_k_point_ev": 0.02, "largest_force_left_ev_angstrom": 0.063, "structure_from_learned_potential": {"lattice_angstrom": [[9.228, 5.328, 0.0], [-9.228, 5.328, 0.0], [0.0, 0.0, 46.301]], "sites_fractional": [["Si", 0.9927, 0.4955, 0.5927], ["Si", 0.1633, 0.8317, 0.5922], ["Si", 0.9971, 0.0011, 0.5921], ["Si", 0.1645, 0.3372, 0.592], ["Si", 0.3339, 0.6719, 0.592], ["Si", 0.3264, 0.1654, 0.592], ["Si", 0.4973, 0.5014, 0.5926], ["Si", 0.6664, 0.8382, 0.5921], ["Si", 0.4988, 0.0047, 0.5924], ["Si", 0.6608, 0.333, 0.5913], ["Si", 0.8288, 0.6656, 0.5926], ["Si", 0.8329, 0.1685, 0.5919], ["C", 0.1633, 0.665, 0.5786], ["C", 0.33, 0.9992, 0.5785], ["C", 0.1626, 0.1682, 0.5783], ["C", 0.3323, 0.5037, 0.5786], ["C", 0.4998, 0.8378, 0.5786], ["C", 0.4951, 0.3331, 0.5782], ["C", 0.665, 0.6692, 0.5786], ["C", 0.8323, 0.001, 0.5778], ["C", 0.665, 0.1685, 0.5782], ["C", 0.8284, 0.4997, 0.5783], ["C", 0.9971, 0.833, 0.5788], ["C", 0.9983, 0.3342, 0.5778], ["Si", 0.166, 0.6661, 0.5379], ["Si", 0.3328, 0.9997, 0.5378], ["Si", 0.1658, 0.1669, 0.5377], ["Si", 0.3331, 0.5007, 0.5379], ["Si", 0.5, 0.8342, 0.5378], ["Si", 0.4991, 0.3334, 0.5377], ["Si", 0.6666, 0.6672, 0.5379], ["Si", 0.8333, 0.0001, 0.5376], ["Si", 0.6663, 0.1669, 0.5377], ["Si", 0.8325, 0.5, 0.5377], ["Si", 0.9994, 0.8332, 0.5379], ["Si", 0.9998, 0.3336, 0.5376], ["C", 0.1667, 0.5, 0.524], ["C", 0.3333, 0.8333, 0.524], ["C", 0.1667, 1.0, 0.524], ["C", 0.3333, 0.3333, 0.524], ["C", 0.5, 0.6667, 0.524], ["C", 0.5, 0.1667, 0.524], ["C", 0.6667, 0.5, 0.524], ["C", 0.8333, 0.8333, 0.524], ["C", 0.6667, 1.0, 0.524], ["C", 0.8333, 0.3333, 0.524], ["C", 0.0, 0.6667, 0.524], ["C", 0.0, 0.1667, 0.524], ["Si", 0.1667, 0.5, 0.4831], ["Si", 0.3333, 0.8333, 0.4831], ["Si", 0.1667, 1.0, 0.4831], ["Si", 0.3333, 0.3333, 0.4831], ["Si", 0.5, 0.6667, 0.4831], ["Si", 0.5, 0.1667, 0.4831], ["Si", 0.6667, 0.5, 0.4831], ["Si", 0.8333, 0.8333, 0.4831], ["Si", 0.6667, 1.0, 0.4831], ["Si", 0.8333, 0.3333, 0.4831], ["Si", 0.0, 0.6667, 0.4831], ["Si", 0.0, 0.1667, 0.4831], ["C", 0.1667, 0.6667, 0.4695], ["C", 0.3333, 0.0, 0.4695], ["C", 0.1667, 0.1667, 0.4695], ["C", 0.3333, 0.5, 0.4695], ["C", 0.5, 0.8333, 0.4695], ["C", 0.5, 0.3333, 0.4695], ["C", 0.6667, 0.6667, 0.4695], ["C", 0.8333, 0.0, 0.4695], ["C", 0.6667, 0.1667, 0.4695], ["C", 0.8333, 0.5, 0.4695], ["C", 0.0, 0.8333, 0.4695], ["C", 0.0, 0.3333, 0.4695], ["Si", 0.1667, 0.6667, 0.4287], ["Si", 0.3333, 0.0, 0.4287], ["Si", 0.1667, 0.1667, 0.4287], ["Si", 0.3333, 0.5, 0.4287], ["Si", 0.5, 0.8333, 0.4287], ["Si", 0.5, 0.3333, 0.4287], ["Si", 0.6667, 0.6667, 0.4287], ["Si", 0.8333, 0.0, 0.4287], ["Si", 0.6667, 0.1667, 0.4287], ["Si", 0.8333, 0.5, 0.4287], ["Si", 0.0, 0.8333, 0.4287], ["Si", 0.0, 0.3333, 0.4287], ["C", 1.0, 0.5, 0.4153], ["C", 0.1667, 0.8333, 0.4153], ["C", 0.0, 0.0, 0.4153], ["C", 0.1667, 0.3333, 0.4153], ["C", 0.3333, 0.6667, 0.4153], ["C", 0.3333, 0.1667, 0.4153], ["C", 0.5, 0.5, 0.4153], ["C", 0.6667, 0.8333, 0.4153], ["C", 0.5, 1.0, 0.4153], ["C", 0.6667, 0.3333, 0.4153], ["C", 0.8333, 0.6667, 0.4153], ["C", 0.8333, 0.1667, 0.4153], ["Si", 1.0, 0.5, 0.3744], ["Si", 0.1667, 0.8333, 0.3744], ["Si", 0.0, 0.0, 0.3744], ["Si", 0.1667, 0.3333, 0.3744], ["Si", 0.3333, 0.6667, 0.3744], ["Si", 0.3333, 0.1667, 0.3744], ["Si", 0.5, 0.5, 0.3744], ["Si", 0.6667, 0.8333, 0.3744], ["Si", 0.5, 1.0, 0.3744], ["Si", 0.6667, 0.3333, 0.3744], ["Si", 0.8333, 0.6667, 0.3744], ["Si", 0.8333, 0.1667, 0.3744], ["C", 0.1667, 0.6667, 0.3607], ["C", 0.3333, 0.0, 0.3607], ["C", 0.1667, 0.1667, 0.3607], ["C", 0.3333, 0.5, 0.3607], ["C", 0.5, 0.8333, 0.3607], ["C", 0.5, 0.3333, 0.3607], ["C", 0.6667, 0.6667, 0.3607], ["C", 0.8333, 0.0, 0.3607], ["C", 0.6667, 0.1667, 0.3607], ["C", 0.8333, 0.5, 0.3607], ["C", 0.0, 0.8333, 0.3607], ["C", 0.0, 0.3333, 0.3607], ["H", 0.1667, 0.6667, 0.3376], ["H", 0.3333, 0.0, 0.3376], ["H", 0.1667, 0.1667, 0.3376], ["H", 0.3333, 0.5, 0.3376], ["H", 0.5, 0.8333, 0.3376], ["H", 0.5, 0.3333, 0.3376], ["H", 0.6667, 0.6667, 0.3376], ["H", 0.8333, 0.0, 0.3376], ["H", 0.6667, 0.1667, 0.3376], ["H", 0.8333, 0.5, 0.3376], ["H", 0.0, 0.8333, 0.3376], ["H", 0.0, 0.3333, 0.3376], ["Si", 0.0048, 0.5033, 0.9982], ["Si", 0.1715, 0.8392, 0.0015], ["Si", 0.0005, 0.0023, 0.9994], ["Si", 0.1672, 0.3303, 0.0001], ["Si", 0.339, 0.6683, 0.9986], ["Si", 0.3369, 0.167, 0.0005], ["Si", 0.5028, 0.502, 0.9994], ["Si", 0.6686, 0.8346, 0.9997], ["Si", 0.4998, 0.9984, 0.9992], ["Si", 0.6686, 0.3362, 0.9979], ["Si", 0.8384, 0.6711, 0.9985], ["Si", 0.8339, 0.1698, 0.9997], ["C", 0.1706, 0.6689, 0.0129], ["C", 0.3369, 0.0024, 0.0147], ["C", 0.1689, 0.1661, 0.0138], ["C", 0.334, 0.4999, 0.0133], ["C", 0.5015, 0.8337, 0.0138], ["C", 0.5035, 0.3351, 0.0135], ["C", 0.6706, 0.6682, 0.0132], ["C", 0.8347, 0.0033, 0.0136], ["C", 0.6669, 0.1687, 0.0126], ["C", 0.8362, 0.5017, 0.0123], ["C", 0.0021, 0.8365, 0.0137], ["C", 0.0018, 0.3358, 0.0134], ["Si", 0.1673, 0.6666, 0.0538], ["Si", 0.3341, 0.0004, 0.0547], ["Si", 0.1669, 0.1664, 0.0542], ["Si", 0.3334, 0.5001, 0.0539], ["Si", 0.4999, 0.8331, 0.054], ["Si", 0.501, 0.3338, 0.054], ["Si", 0.6675, 0.6668, 0.0538], ["Si", 0.8335, 0.0007, 0.0541], ["Si", 0.6666, 0.1672, 0.0537], ["Si", 0.8336, 0.5001, 0.0534], ["Si", 0.9999, 0.8339, 0.0542], ["Si", 0.0002, 0.3341, 0.054], ["C", 0.1667, 0.5, 0.0679], ["C", 0.3333, 0.8333, 0.0679], ["C", 0.1667, 1.0, 0.0679], ["C", 0.3333, 0.3333, 0.0679], ["C", 0.5, 0.6667, 0.0679], ["C", 0.5, 0.1667, 0.0679], ["C", 0.6667, 0.5, 0.0679], ["C", 0.8333, 0.8333, 0.0679], ["C", 0.6667, 1.0, 0.0679], ["C", 0.8333, 0.3333, 0.0679], ["C", 0.0, 0.6667, 0.0679], ["C", 0.0, 0.1667, 0.0679], ["Si", 0.1667, 0.5, 0.1088], ["Si", 0.3333, 0.8333, 0.1088], ["Si", 0.1667, 1.0, 0.1088], ["Si", 0.3333, 0.3333, 0.1088], ["Si", 0.5, 0.6667, 0.1088], ["Si", 0.5, 0.1667, 0.1088], ["Si", 0.6667, 0.5, 0.1088], ["Si", 0.8333, 0.8333, 0.1088], ["Si", 0.6667, 1.0, 0.1088], ["Si", 0.8333, 0.3333, 0.1088], ["Si", 0.0, 0.6667, 0.1088], ["Si", 0.0, 0.1667, 0.1088], ["C", 0.1667, 0.6667, 0.1224], ["C", 0.3333, 0.0, 0.1224], ["C", 0.1667, 0.1667, 0.1224], ["C", 0.3333, 0.5, 0.1224], ["C", 0.5, 0.8333, 0.1224], ["C", 0.5, 0.3333, 0.1224], ["C", 0.6667, 0.6667, 0.1224], ["C", 0.8333, 0.0, 0.1224], ["C", 0.6667, 0.1667, 0.1224], ["C", 0.8333, 0.5, 0.1224], ["C", 0.0, 0.8333, 0.1224], ["C", 0.0, 0.3333, 0.1224], ["Si", 0.1667, 0.6667, 0.1632], ["Si", 0.3333, 0.0, 0.1632], ["Si", 0.1667, 0.1667, 0.1632], ["Si", 0.3333, 0.5, 0.1632], ["Si", 0.5, 0.8333, 0.1632], ["Si", 0.5, 0.3333, 0.1632], ["Si", 0.6667, 0.6667, 0.1632], ["Si", 0.8333, 0.0, 0.1632], ["Si", 0.6667, 0.1667, 0.1632], ["Si", 0.8333, 0.5, 0.1632], ["Si", 0.0, 0.8333, 0.1632], ["Si", 0.0, 0.3333, 0.1632], ["C", 1.0, 0.5, 0.1766], ["C", 0.1667, 0.8333, 0.1766], ["C", 0.0, 0.0, 0.1766], ["C", 0.1667, 0.3333, 0.1766], ["C", 0.3333, 0.6667, 0.1766], ["C", 0.3333, 0.1667, 0.1766], ["C", 0.5, 0.5, 0.1766], ["C", 0.6667, 0.8333, 0.1766], ["C", 0.5, 1.0, 0.1766], ["C", 0.6667, 0.3333, 0.1766], ["C", 0.8333, 0.6667, 0.1766], ["C", 0.8333, 0.1667, 0.1766], ["Si", 1.0, 0.5, 0.2175], ["Si", 0.1667, 0.8333, 0.2175], ["Si", 0.0, 0.0, 0.2175], ["Si", 0.1667, 0.3333, 0.2175], ["Si", 0.3333, 0.6667, 0.2175], ["Si", 0.3333, 0.1667, 0.2175], ["Si", 0.5, 0.5, 0.2175], ["Si", 0.6667, 0.8333, 0.2175], ["Si", 0.5, 1.0, 0.2175], ["Si", 0.6667, 0.3333, 0.2175], ["Si", 0.8333, 0.6667, 0.2175], ["Si", 0.8333, 0.1667, 0.2175], ["C", 0.1667, 0.6667, 0.2311], ["C", 0.3333, 0.0, 0.2311], ["C", 0.1667, 0.1667, 0.2311], ["C", 0.3333, 0.5, 0.2311], ["C", 0.5, 0.8333, 0.2311], ["C", 0.5, 0.3333, 0.2311], ["C", 0.6667, 0.6667, 0.2311], ["C", 0.8333, 0.0, 0.2311], ["C", 0.6667, 0.1667, 0.2311], ["C", 0.8333, 0.5, 0.2311], ["C", 0.0, 0.8333, 0.2311], ["C", 0.0, 0.3333, 0.2311], ["H", 0.1667, 0.6667, 0.2543], ["H", 0.3333, 0.0, 0.2543], ["H", 0.1667, 0.1667, 0.2543], ["H", 0.3333, 0.5, 0.2543], ["H", 0.5, 0.8333, 0.2543], ["H", 0.5, 0.3333, 0.2543], ["H", 0.6667, 0.6667, 0.2543], ["H", 0.8333, 0.0, 0.2543], ["H", 0.6667, 0.1667, 0.2543], ["H", 0.8333, 0.5, 0.2543], ["H", 0.0, 0.8333, 0.2543], ["H", 0.0, 0.3333, 0.2543], ["N", 0.0163, 0.5113, 0.9606], ["Sc", 0.3427, 0.8679, 0.7667], ["Sc", 0.5483, 0.4103, 0.7087], ["O", 0.1553, 0.3145, 0.9651], ["Sn", 0.1345, 0.4748, 0.7651], ["O", 0.0303, 0.1598, 0.6787], ["Sc", 0.5351, 0.8009, 0.9337], ["N", 0.6756, 0.8651, 0.7981], ["O", 0.836, 0.1619, 0.6262], ["O", 0.5169, 0.7197, 0.6793], ["O", 0.3361, 0.3904, 0.9152], ["O", 0.7937, 0.1563, 0.7352], ["O", 0.7074, 0.2425, 0.9038], ["Sc", 0.8039, 0.4805, 0.6568], ["Sn", 0.8473, 0.8923, 0.8217], ["O", 0.3941, 0.6759, 0.8508], ["O", 0.6527, 0.3326, 0.6269], ["N", 0.1733, 0.7585, 0.848], ["Sc", 0.3415, 0.992, 0.936], ["O", 0.0386, 0.0504, 0.8058], ["O", 0.9201, 0.8077, 0.8561], ["Sn", 0.5115, 0.2257, 0.7765], ["O", 0.8812, 0.5429, 0.9106], ["Sc", 0.2072, 0.4795, 0.9367], ["O", 0.4744, 0.9324, 0.9111], ["N", 0.3753, 0.2773, 0.6838], ["O", 0.4929, 0.2157, 0.733], ["O", 0.8219, 0.6629, 0.6285], ["O", 0.1105, 0.3573, 0.732], ["Sc", 0.8201, 0.8796, 0.8899], ["O", 0.1376, 0.1048, 0.7374], ["O", 0.5565, 0.5959, 0.7276], ["Sc", 0.418, 0.5498, 0.8836], ["O", 0.0091, 0.3237, 0.9185], ["O", 0.2254, 0.097, 0.8498], ["O", 0.8393, 0.9285, 0.7398], ["O", 0.1517, 0.8183, 0.6278], ["Sn", 0.196, 0.6002, 0.8291], ["O", 0.9828, 0.5108, 0.7835], ["Sc", 0.6362, 0.6701, 0.6534], ["O", 0.5349, 0.0519, 0.7807], ["O", 0.9884, 0.6457, 0.6756], ["Sc", 0.482, 0.8772, 0.6618], ["O", 0.762, 0.9965, 0.9159], ["O", 0.6657, 0.304, 0.6833], ["O", 0.6671, 0.8473, 0.6277], ["O", 0.4341, 0.0278, 0.6842], ["O", 0.8362, 0.1814, 0.9641], ["O", 0.612, 0.7135, 0.8998], ["Sc", 0.8597, 0.5963, 0.774], ["O", 0.7652, 0.9574, 0.8561], ["Sn", 0.1488, 0.6396, 0.6488], ["Sn", 0.2145, 0.2371, 0.6551], ["Sc", 0.6313, 0.1286, 0.7082], ["O", 0.4862, 0.9868, 0.9647], ["Sn", 0.5264, 0.8568, 0.8254], ["O", 0.233, 0.6595, 0.7423], ["O", 0.6654, 0.8338, 0.9654], ["N", 0.3138, 0.1568, 0.6285], ["O", 0.4977, 0.0155, 0.6278], ["O", 0.856, 0.682, 0.9635], ["O", 0.1781, 0.8533, 0.9663], ["O", 0.915, 0.7741, 0.7967], ["Sc", 0.9985, 0.8395, 0.6553], ["O", 0.1337, 0.9244, 0.6871], ["O", 0.3022, 0.3686, 0.8582], ["O", 0.3462, 0.6623, 0.9633], ["Sc", 0.2286, 0.2489, 0.8218], ["Sc", 0.7727, 0.7481, 0.7154], ["O", 0.0338, 0.0627, 0.9031], ["Sn", 0.4835, 0.1861, 0.6543], ["Sc", 0.9881, 0.6601, 0.8741], ["Sc", 0.282, 0.0856, 0.7121], ["O", 0.5126, 0.8779, 0.7346], ["O", 0.3482, 0.74, 0.7985], ["Sc", 0.6922, 0.9746, 0.7588], ["O", 0.3391, 0.6948, 0.6275], ["N", 0.9743, 0.4865, 0.6291], ["Sc", 0.1189, 0.7504, 0.7107], ["O", 0.9948, 0.0063, 0.9644], ["O", 0.3456, 0.1627, 0.9653], ["Sn", 0.0217, 0.6929, 0.9407], ["O", 0.8292, 0.8438, 0.6756], ["O", 0.9278, 0.7112, 0.7362], ["N", 0.1513, 0.8032, 0.9067], ["O", 0.5011, 0.9739, 0.8544], ["Sc", 0.1355, 0.9116, 0.8297], ["O", 0.6792, 0.0241, 0.6786], ["O", 0.3674, 0.2606, 0.7934], ["Sc", 0.4671, 0.3324, 0.9392], ["Sc", 0.0691, 0.9407, 0.7655], ["Sn", 0.8413, 0.3575, 0.9344], ["Sc", 0.4213, 0.6791, 0.7171], ["Sc", 0.3204, 0.8039, 0.8824], ["O", 0.3163, 0.6336, 0.9058], ["Sc", 0.6554, 0.0608, 0.8875], ["O", 0.6964, 0.5638, 0.6828], ["O", 0.5003, 0.4941, 0.9649], ["O", 0.9949, 0.9975, 0.6278], ["Sn", 0.8998, 0.3268, 0.8167], ["O", 0.6811, 0.4184, 0.7766], ["O", 0.1689, 0.3476, 0.6272], ["Sc", 0.9861, 0.1495, 0.7223], ["O", 0.6679, 0.3394, 0.9619], ["O", 0.2302, 0.9133, 0.7378], ["N", 0.1424, 0.4064, 0.8067], ["O", 0.3816, 0.1608, 0.9103], ["Sc", 0.8386, 0.0301, 0.655], ["O", 0.2713, 0.7219, 0.684], ["O", 0.5023, 0.5106, 0.6273], ["Sc", 0.241, 0.1949, 0.8879], ["O", 0.2183, 0.9281, 0.7908], ["O", 0.9834, 0.48, 0.8479], ["Sn", 0.9614, 0.1306, 0.9368]]}, "structure_after_r2scan": {"lattice_angstrom": [[9.228, 5.328, 0.0], [-9.228, 5.328, 0.0], [0.0, 0.0, 46.301]], "sites_fractional": [["Si", 0.9946, 0.4949, 0.5925], ["Si", 0.1648, 0.8306, 0.5921], ["Si", 0.9981, 0.9995, 0.5921], ["Si", 0.1663, 0.3365, 0.5925], ["Si", 0.3352, 0.6708, 0.5918], ["Si", 0.3282, 0.1645, 0.5924], ["Si", 0.4981, 0.4999, 0.5928], ["Si", 0.6666, 0.8367, 0.5923], ["Si", 0.5002, 0.0038, 0.5923], ["Si", 0.6621, 0.3319, 0.5915], ["Si", 0.8301, 0.6646, 0.5927], ["Si", 0.8336, 0.1673, 0.5921], ["C", 0.1643, 0.6638, 0.5785], ["C", 0.3307, 0.9981, 0.5786], ["C", 0.1635, 0.167, 0.5787], ["C", 0.3329, 0.5021, 0.5787], ["C", 0.5004, 0.8364, 0.5786], ["C", 0.4958, 0.3318, 0.5784], ["C", 0.6653, 0.6676, 0.5789], ["C", 0.8325, 0.9993, 0.578], ["C", 0.6661, 0.1676, 0.5782], ["C", 0.8291, 0.4985, 0.5785], ["C", 0.9981, 0.8316, 0.5789], ["C", 0.9992, 0.332, 0.5779], ["Si", 0.1664, 0.666, 0.5378], ["Si", 0.3331, 0.9999, 0.5378], ["Si", 0.1663, 0.1671, 0.5379], ["Si", 0.3335, 0.5006, 0.5379], ["Si", 0.5005, 0.8342, 0.5378], ["Si", 0.4993, 0.3332, 0.5378], ["Si", 0.6668, 0.6671, 0.538], ["Si", 0.8334, 0.0, 0.5377], ["Si", 0.6668, 0.167, 0.5377], ["Si", 0.8328, 0.4999, 0.5377], ["Si", 0.9996, 0.8331, 0.5379], ["Si", 0.0003, 0.3336, 0.5376], ["C", 0.1667, 0.5, 0.524], ["C", 0.3333, 0.8333, 0.524], ["C", 0.1667, 1.0, 0.524], ["C", 0.3333, 0.3333, 0.524], ["C", 0.5, 0.6667, 0.524], ["C", 0.5, 0.1667, 0.524], ["C", 0.6667, 0.5, 0.524], ["C", 0.8333, 0.8333, 0.524], ["C", 0.6667, 1.0, 0.524], ["C", 0.8333, 0.3333, 0.524], ["C", 0.0, 0.6667, 0.524], ["C", 0.0, 0.1667, 0.524], ["Si", 0.1667, 0.5, 0.4831], ["Si", 0.3333, 0.8333, 0.4831], ["Si", 0.1667, 1.0, 0.4831], ["Si", 0.3333, 0.3333, 0.4831], ["Si", 0.5, 0.6667, 0.4831], ["Si", 0.5, 0.1667, 0.4831], ["Si", 0.6667, 0.5, 0.4831], ["Si", 0.8333, 0.8333, 0.4831], ["Si", 0.6667, 1.0, 0.4831], ["Si", 0.8333, 0.3333, 0.4831], ["Si", 0.0, 0.6667, 0.4831], ["Si", 0.0, 0.1667, 0.4831], ["C", 0.1667, 0.6667, 0.4695], ["C", 0.3333, 0.0, 0.4695], ["C", 0.1667, 0.1667, 0.4695], ["C", 0.3333, 0.5, 0.4695], ["C", 0.5, 0.8333, 0.4695], ["C", 0.5, 0.3333, 0.4695], ["C", 0.6667, 0.6667, 0.4695], ["C", 0.8333, 0.0, 0.4695], ["C", 0.6667, 0.1667, 0.4695], ["C", 0.8333, 0.5, 0.4695], ["C", 0.0, 0.8333, 0.4695], ["C", 0.0, 0.3333, 0.4695], ["Si", 0.1667, 0.6667, 0.4287], ["Si", 0.3333, 0.0, 0.4287], ["Si", 0.1667, 0.1667, 0.4287], ["Si", 0.3333, 0.5, 0.4287], ["Si", 0.5, 0.8333, 0.4287], ["Si", 0.5, 0.3333, 0.4287], ["Si", 0.6667, 0.6667, 0.4287], ["Si", 0.8333, 0.0, 0.4287], ["Si", 0.6667, 0.1667, 0.4287], ["Si", 0.8333, 0.5, 0.4287], ["Si", 0.0, 0.8333, 0.4287], ["Si", 0.0, 0.3333, 0.4287], ["C", 1.0, 0.5, 0.4153], ["C", 0.1667, 0.8333, 0.4153], ["C", 0.0, 0.0, 0.4153], ["C", 0.1667, 0.3333, 0.4153], ["C", 0.3333, 0.6667, 0.4153], ["C", 0.3333, 0.1667, 0.4153], ["C", 0.5, 0.5, 0.4153], ["C", 0.6667, 0.8333, 0.4153], ["C", 0.5, 1.0, 0.4153], ["C", 0.6667, 0.3333, 0.4153], ["C", 0.8333, 0.6667, 0.4153], ["C", 0.8333, 0.1667, 0.4153], ["Si", 1.0, 0.5, 0.3744], ["Si", 0.1667, 0.8333, 0.3744], ["Si", 0.0, 0.0, 0.3744], ["Si", 0.1667, 0.3333, 0.3744], ["Si", 0.3333, 0.6667, 0.3744], ["Si", 0.3333, 0.1667, 0.3744], ["Si", 0.5, 0.5, 0.3744], ["Si", 0.6667, 0.8333, 0.3744], ["Si", 0.5, 1.0, 0.3744], ["Si", 0.6667, 0.3333, 0.3744], ["Si", 0.8333, 0.6667, 0.3744], ["Si", 0.8333, 0.1667, 0.3744], ["C", 0.1667, 0.6667, 0.3607], ["C", 0.3333, 0.0, 0.3607], ["C", 0.1667, 0.1667, 0.3607], ["C", 0.3333, 0.5, 0.3607], ["C", 0.5, 0.8333, 0.3607], ["C", 0.5, 0.3333, 0.3607], ["C", 0.6667, 0.6667, 0.3607], ["C", 0.8333, 0.0, 0.3607], ["C", 0.6667, 0.1667, 0.3607], ["C", 0.8333, 0.5, 0.3607], ["C", 0.0, 0.8333, 0.3607], ["C", 0.0, 0.3333, 0.3607], ["H", 0.1667, 0.6667, 0.3376], ["H", 0.3333, 0.0, 0.3376], ["H", 0.1667, 0.1667, 0.3376], ["H", 0.3333, 0.5, 0.3376], ["H", 0.5, 0.8333, 0.3376], ["H", 0.5, 0.3333, 0.3376], ["H", 0.6667, 0.6667, 0.3376], ["H", 0.8333, 0.0, 0.3376], ["H", 0.6667, 0.1667, 0.3376], ["H", 0.8333, 0.5, 0.3376], ["H", 0.0, 0.8333, 0.3376], ["H", 0.0, 0.3333, 0.3376], ["Si", 0.0049, 0.5018, 0.9981], ["Si", 0.1711, 0.8379, 0.0011], ["Si", 0.0005, 0.0015, 0.9992], ["Si", 0.1672, 0.3292, 0.0], ["Si", 0.3382, 0.6665, 0.9984], ["Si", 0.3361, 0.1654, 0.0004], ["Si", 0.5023, 0.5005, 0.999], ["Si", 0.6686, 0.8341, 0.9996], ["Si", 0.5002, 0.9985, 0.9994], ["Si", 0.6686, 0.3352, 0.9979], ["Si", 0.8387, 0.6703, 0.9981], ["Si", 0.8338, 0.1681, 0.9995], ["C", 0.1696, 0.6671, 0.0128], ["C", 0.3354, 0.0002, 0.0148], ["C", 0.1677, 0.164, 0.0138], ["C", 0.3332, 0.4979, 0.0133], ["C", 0.5002, 0.8315, 0.0137], ["C", 0.5022, 0.3329, 0.0134], ["C", 0.6692, 0.6659, 0.013], ["C", 0.8336, 0.0012, 0.0134], ["C", 0.6666, 0.1671, 0.0127], ["C", 0.8351, 0.5, 0.0124], ["C", 0.0011, 0.8348, 0.0136], ["C", 0.0004, 0.3333, 0.0133], ["Si", 0.1676, 0.6667, 0.0537], ["Si", 0.3342, 0.0005, 0.0547], ["Si", 0.1672, 0.1664, 0.0542], ["Si", 0.3338, 0.5002, 0.0539], ["Si", 0.5001, 0.8332, 0.054], ["Si", 0.5012, 0.3339, 0.054], ["Si", 0.6677, 0.6669, 0.0537], ["Si", 0.8337, 0.0007, 0.054], ["Si", 0.667, 0.1674, 0.0537], ["Si", 0.834, 0.5003, 0.0534], ["Si", 0.0003, 0.8341, 0.054], ["Si", 0.0004, 0.3341, 0.0539], ["C", 0.1667, 0.5, 0.0679], ["C", 0.3333, 0.8333, 0.0679], ["C", 0.1667, 1.0, 0.0679], ["C", 0.3333, 0.3333, 0.0679], ["C", 0.5, 0.6667, 0.0679], ["C", 0.5, 0.1667, 0.0679], ["C", 0.6667, 0.5, 0.0679], ["C", 0.8333, 0.8333, 0.0679], ["C", 0.6667, 1.0, 0.0679], ["C", 0.8333, 0.3333, 0.0679], ["C", 0.0, 0.6667, 0.0679], ["C", 0.0, 0.1667, 0.0679], ["Si", 0.1667, 0.5, 0.1088], ["Si", 0.3333, 0.8333, 0.1088], ["Si", 0.1667, 1.0, 0.1088], ["Si", 0.3333, 0.3333, 0.1088], ["Si", 0.5, 0.6667, 0.1088], ["Si", 0.5, 0.1667, 0.1088], ["Si", 0.6667, 0.5, 0.1088], ["Si", 0.8333, 0.8333, 0.1088], ["Si", 0.6667, 1.0, 0.1088], ["Si", 0.8333, 0.3333, 0.1088], ["Si", 0.0, 0.6667, 0.1088], ["Si", 0.0, 0.1667, 0.1088], ["C", 0.1667, 0.6667, 0.1224], ["C", 0.3333, 0.0, 0.1224], ["C", 0.1667, 0.1667, 0.1224], ["C", 0.3333, 0.5, 0.1224], ["C", 0.5, 0.8333, 0.1224], ["C", 0.5, 0.3333, 0.1224], ["C", 0.6667, 0.6667, 0.1224], ["C", 0.8333, 0.0, 0.1224], ["C", 0.6667, 0.1667, 0.1224], ["C", 0.8333, 0.5, 0.1224], ["C", 0.0, 0.8333, 0.1224], ["C", 0.0, 0.3333, 0.1224], ["Si", 0.1667, 0.6667, 0.1632], ["Si", 0.3333, 0.0, 0.1632], ["Si", 0.1667, 0.1667, 0.1632], ["Si", 0.3333, 0.5, 0.1632], ["Si", 0.5, 0.8333, 0.1632], ["Si", 0.5, 0.3333, 0.1632], ["Si", 0.6667, 0.6667, 0.1632], ["Si", 0.8333, 0.0, 0.1632], ["Si", 0.6667, 0.1667, 0.1632], ["Si", 0.8333, 0.5, 0.1632], ["Si", 0.0, 0.8333, 0.1632], ["Si", 0.0, 0.3333, 0.1632], ["C", 1.0, 0.5, 0.1766], ["C", 0.1667, 0.8333, 0.1766], ["C", 0.0, 0.0, 0.1766], ["C", 0.1667, 0.3333, 0.1766], ["C", 0.3333, 0.6667, 0.1766], ["C", 0.3333, 0.1667, 0.1766], ["C", 0.5, 0.5, 0.1766], ["C", 0.6667, 0.8333, 0.1766], ["C", 0.5, 1.0, 0.1766], ["C", 0.6667, 0.3333, 0.1766], ["C", 0.8333, 0.6667, 0.1766], ["C", 0.8333, 0.1667, 0.1766], ["Si", 1.0, 0.5, 0.2175], ["Si", 0.1667, 0.8333, 0.2175], ["Si", 0.0, 0.0, 0.2175], ["Si", 0.1667, 0.3333, 0.2175], ["Si", 0.3333, 0.6667, 0.2175], ["Si", 0.3333, 0.1667, 0.2175], ["Si", 0.5, 0.5, 0.2175], ["Si", 0.6667, 0.8333, 0.2175], ["Si", 0.5, 1.0, 0.2175], ["Si", 0.6667, 0.3333, 0.2175], ["Si", 0.8333, 0.6667, 0.2175], ["Si", 0.8333, 0.1667, 0.2175], ["C", 0.1667, 0.6667, 0.2311], ["C", 0.3333, 0.0, 0.2311], ["C", 0.1667, 0.1667, 0.2311], ["C", 0.3333, 0.5, 0.2311], ["C", 0.5, 0.8333, 0.2311], ["C", 0.5, 0.3333, 0.2311], ["C", 0.6667, 0.6667, 0.2311], ["C", 0.8333, 0.0, 0.2311], ["C", 0.6667, 0.1667, 0.2311], ["C", 0.8333, 0.5, 0.2311], ["C", 0.0, 0.8333, 0.2311], ["C", 0.0, 0.3333, 0.2311], ["H", 0.1667, 0.6667, 0.2543], ["H", 0.3333, 0.0, 0.2543], ["H", 0.1667, 0.1667, 0.2543], ["H", 0.3333, 0.5, 0.2543], ["H", 0.5, 0.8333, 0.2543], ["H", 0.5, 0.3333, 0.2543], ["H", 0.6667, 0.6667, 0.2543], ["H", 0.8333, 0.0, 0.2543], ["H", 0.6667, 0.1667, 0.2543], ["H", 0.8333, 0.5, 0.2543], ["H", 0.0, 0.8333, 0.2543], ["H", 0.0, 0.3333, 0.2543], ["N", 0.014, 0.5063, 0.9605], ["Sc", 0.3532, 0.8666, 0.7667], ["Sc", 0.5615, 0.4081, 0.7116], ["O", 0.1553, 0.3123, 0.9652], ["Sn", 0.1344, 0.4669, 0.7643], ["O", 0.0391, 0.1557, 0.6786], ["Sc", 0.5328, 0.7839, 0.9331], ["N", 0.6818, 0.8576, 0.7974], ["O", 0.8373, 0.161, 0.6264], ["O", 0.5199, 0.7136, 0.6788], ["O", 0.3338, 0.3798, 0.9151], ["O", 0.8012, 0.1503, 0.7345], ["O", 0.7, 0.2326, 0.9054], ["Sc", 0.8056, 0.4749, 0.6573], ["Sn", 0.8509, 0.8771, 0.8204], ["O", 0.4023, 0.6666, 0.8508], ["O", 0.6548, 0.3312, 0.6272], ["N", 0.1783, 0.7506, 0.8479], ["Sc", 0.3417, 0.9845, 0.9362], ["O", 0.0449, 0.0379, 0.8062], ["O", 0.9214, 0.7952, 0.8557], ["Sn", 0.5251, 0.2261, 0.7735], ["O", 0.8804, 0.5344, 0.9102], ["Sc", 0.2063, 0.4714, 0.9363], ["O", 0.4732, 0.9198, 0.912], ["N", 0.3846, 0.2764, 0.6845], ["O", 0.4894, 0.192, 0.7313], ["O", 0.8238, 0.6596, 0.6287], ["O", 0.1196, 0.3521, 0.7315], ["Sc", 0.8183, 0.8648, 0.8893], ["O", 0.144, 0.0981, 0.738], ["O", 0.5613, 0.5966, 0.7273], ["Sc", 0.4198, 0.5377, 0.8834], ["O", 0.0058, 0.3148, 0.9182], ["O", 0.2316, 0.0885, 0.8497], ["O", 0.8481, 0.9234, 0.7399], ["O", 0.1537, 0.8138, 0.6278], ["Sn", 0.2084, 0.5982, 0.8285], ["O", 0.9635, 0.4786, 0.7808], ["Sc", 0.6393, 0.6646, 0.6534], ["O", 0.5487, 0.0551, 0.7795], ["O", 0.9917, 0.6403, 0.6754], ["Sc", 0.4886, 0.8723, 0.6605], ["O", 0.7605, 0.9852, 0.9148], ["O", 0.6724, 0.298, 0.6835], ["O", 0.6669, 0.8435, 0.628], ["O", 0.4378, 0.0196, 0.6832], ["O", 0.8345, 0.1758, 0.9638], ["O", 0.6138, 0.6989, 0.9005], ["Sc", 0.8592, 0.5845, 0.7709], ["O", 0.7529, 0.9294, 0.855], ["Sn", 0.1524, 0.6371, 0.6487], ["Sn", 0.2267, 0.2427, 0.6555], ["Sc", 0.6341, 0.1188, 0.7077], ["O", 0.4858, 0.9872, 0.9651], ["Sn", 0.5411, 0.8499, 0.8268], ["O", 0.2373, 0.6544, 0.7432], ["O", 0.6642, 0.8311, 0.9652], ["N", 0.3165, 0.1537, 0.6292], ["O", 0.501, 0.0145, 0.6276], ["O", 0.8552, 0.6781, 0.9632], ["O", 0.1763, 0.8476, 0.966], ["O", 0.9159, 0.757, 0.7959], ["Sc", 0.0021, 0.8368, 0.6548], ["O", 0.1354, 0.9161, 0.6871], ["O", 0.3035, 0.358, 0.8578], ["O", 0.3438, 0.6564, 0.9631], ["Sc", 0.2413, 0.2403, 0.8216], ["Sc", 0.7767, 0.7443, 0.7147], ["O", 0.0308, 0.0533, 0.9026], ["Sn", 0.4876, 0.1822, 0.6544], ["Sc", 0.9904, 0.6489, 0.8732], ["Sc", 0.2847, 0.0783, 0.7113], ["O", 0.5188, 0.8737, 0.7344], ["O", 0.3612, 0.7434, 0.7994], ["Sc", 0.6996, 0.9692, 0.7582], ["O", 0.3406, 0.6922, 0.6274], ["N", 0.978, 0.484, 0.6291], ["Sc", 0.1254, 0.7451, 0.7102], ["O", 0.9938, 0.0034, 0.9642], ["O", 0.3443, 0.1585, 0.9654], ["Sn", 0.0197, 0.6863, 0.9402], ["O", 0.8324, 0.8397, 0.6753], ["O", 0.9387, 0.7116, 0.7361], ["N", 0.1516, 0.7929, 0.9063], ["O", 0.5037, 0.9635, 0.8551], ["Sc", 0.1414, 0.9042, 0.829], ["O", 0.6837, 0.015, 0.6784], ["O", 0.4001, 0.2667, 0.7965], ["Sc", 0.4668, 0.3253, 0.9391], ["Sc", 0.0716, 0.9257, 0.7637], ["Sn", 0.8397, 0.3513, 0.9347], ["Sc", 0.4249, 0.6743, 0.7166], ["Sc", 0.3224, 0.7943, 0.8826], ["O", 0.3216, 0.6252, 0.9057], ["Sc", 0.6507, 0.0527, 0.8886], ["O", 0.7009, 0.5586, 0.6837], ["O", 0.4976, 0.4898, 0.9645], ["O", 0.9945, 0.992, 0.6276], ["Sn", 0.9149, 0.3156, 0.8168], ["O", 0.669, 0.4249, 0.7598], ["O", 0.1704, 0.3461, 0.6278], ["Sc", 0.9928, 0.1433, 0.7221], ["O", 0.667, 0.3368, 0.9621], ["O", 0.2361, 0.9066, 0.7375], ["N", 0.1506, 0.4044, 0.8059], ["O", 0.3815, 0.153, 0.9106], ["Sc", 0.8453, 0.0285, 0.6545], ["O", 0.2744, 0.7132, 0.6842], ["O", 0.5014, 0.5053, 0.6276], ["Sc", 0.2406, 0.1847, 0.8877], ["O", 0.2232, 0.921, 0.7902], ["O", 0.9915, 0.4737, 0.847], ["Sn", 0.9555, 0.1204, 0.936]]}, "definitions": "The barrier for holes is the channel's valence edge less the insulator's, and that for electrons is the insulator's conduction edge less the channel's. By our own rule, the glass's valence edge passes over one filled level for every 20 anions, which in oxides usually puts it 0.2 to 0.7 eV under the highest, and with nitrogen can put it further. Its conduction edge passes over up to as many empty levels that are spread over fewer than ten atoms.", "notes_on_the_results": {"why_null": "Most of this design's stacks have no gap, so charge can cross their interfaces and pin the line-up. The mean barriers are left null, as are those of each stack with no gap."}, "run_times": ["r²SCAN and HSE06 on the channel's crystal (8 atoms): 8 s on 16 vCPUs (Intel Xeon).", "melt, quench and vibrations of the glass with PET-MAD, 6 runs (103 atoms): 1,236 to 3,499 s each on 4 vCPUs (AMD EPYC, Intel Xeon).", "r²SCAN relaxation of the glass in the DFT code, 6 runs (103 atoms): 141 to 902 s each on 16 vCPUs (AMD EPYC, Intel Xeon).", "levels of the glass in the DFT code, once with HSE06 and twice with dielectric-dependent PBE0, 6 runs (103 atoms): 292 to 436 s each on 16 vCPUs (AMD EPYC, Intel Xeon).", "melt and quench of the insulator on the channel with PET-MAD, 10 runs (282 atoms): 627 to 1,756 s each on 16 vCPUs (AMD EPYC, Intel Xeon).", "r²SCAN relaxation of the stack in the DFT code, 10 runs (378 atoms): 226 to 593 s each on 16 vCPUs (AMD EPYC, Intel Xeon)."]}